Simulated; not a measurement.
{"formula": "YPd6Au2", "space_group": "P4_2/mnm", "property": "electric field gradients and quadrupole couplings", "method": {"name": "r²SCAN", "program": "our DFT code", "known_error": "These runs use's own PAW data, which differ from the ground state's."}, "notes": ["The gradients are for atoms at rest. Vzz is the tensor's principal value of largest size. A coupling is the size of eQVzz/h, for the isotope's tabulated quadrupole moment Q (Stone, IAEA, INDC(NDS)-0833, 2021). A site's number counts its element's sites in the structure's order.", "Spin–orbit coupling is left out, which can move the gradients at and beside Au. In our tests it moved some heavy elements' by next to nothing, and Bi's in Bi₂Se₃ by over half."], "caution": "Some of these results are doubtful; see the notes after them.", "structure": {"cell": {"a": 8.464, "c": 4.145}, "sites": [["Y", "2a", 0, 0, 0], ["Pd", "4f", 0.3343, 0.3343, 0], ["Pd", "8i", 0.005, 0.3362, 0], ["Au", "4g", 0.3239, 0.6761, 0]], "relaxed_in": "r²SCAN", "starting_structure": "a calculated one from the Alexandria database"}, "values": {"sites": {"Y": {"Vzz_1e21_V_per_m2": 1.26, "asymmetry": 0.14}, "Pd1": {"Vzz_1e21_V_per_m2": -4.57, "asymmetry": 0.74, "isotope": "105Pd", "quadrupole_coupling_size_MHz": 73.0, "highest_NQR_line_MHz": 20.1}, "Pd2": {"Vzz_1e21_V_per_m2": 4.69, "asymmetry": 0.01, "isotope": "105Pd", "quadrupole_coupling_size_MHz": 74.8, "highest_NQR_line_MHz": 22.5}, "Au": {"Vzz_1e21_V_per_m2": -9.89, "asymmetry": 0.29, "Vzz_axis": "at right angles to c", "isotope": "197Au", "quadrupole_coupling_size_MHz": 131, "highest_NQR_line_MHz": 66.3}}}, "ground_state": {"method": "r²SCAN", "program": "our DFT code", "energy_above_hull_meV_per_atom": 0, "magnetic_order": "none"}, "notes_on_the_results": {"notes": ["By Löwdin's projections in our DFT code, Au's d orbitals hold 9.67 electrons, and dxy + dx²−y² − (dxz + dyz)/2 − dz² is −0.02, with z along the axis of Vzz. These counts move charge from anions to cations, so they compare only between sites with like neighbours, and to about 0.03 electron. A positive imbalance makes Vzz more positive, but uneven p orbitals, which aren't counted, often outweigh it.", "The gradient at Pd1 and Pd2 is what is left of large parts that cancel. In our repeats of gradients over 0.3 × 10²¹ V/m² that passed our other checks, our DFT code's and VASP's sizes differed by over a quarter at 3 of 36 sites of Pd.", "The gradient at Au is less sure than the known error says. Those of linear gold(I) were 11 to 38% too small, and those of square-planar gold(III) up to 1.9 mm/s off, most of all where the measured one is near zero.", "At Y, Pd1 and Pd2, a coarser mesh of k-points may change the gradient by up to a quarter, or by 0.04 × 10²¹ V/m² where it is small."]}, "run_times": {"this_property": ["Our DFT code, r²SCAN single point with electric field gradients (18 atoms, 648 k-points): 5.3 min on 4 vCPUs (Intel Xeon).", "Our DFT code, r²SCAN single point with electric field gradients on a coarser k-mesh as a check (18 atoms, 300 k-points): 48 s on 4 vCPUs (Intel Xeon).", "Our DFT code, r²SCAN single point (18 atoms, 300 k-points): 84 s on 4 vCPUs (Intel Xeon).", "Together these used 30 vCPU-minutes."]}}